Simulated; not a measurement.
{"formula": "SbSeI", "space_group": "Pnma", "property": "an insulator's quasiparticle gap, as photoemission measures it", "method": {"name": "G₀W₀, starting from the crystal as relaxed in r²SCAN+rVV10", "program": "dft", "settings": {"start": "HSE06"}, "as_run": ["G₀W₀ from HSE06, by the DFT code, on the structure that r²SCAN+rVV10 relaxed in the DFT code, with the screening's full dependence on frequency and without spin–orbit coupling or phonons."], "by_quantity": ["band gap, least direct gap: G₀W₀ from HSE06"], "in_general": "One step of many-body perturbation theory corrects a starting functional's band edges for screened exchange and correlation. Excitons, phonons and spin–orbit coupling, which usually lower absorption edges, are left out. Started from r²SCAN it averaged 0.1 eV above 24 simple solids' measured gaps, and started from HSE06 0.3, scattering by 0.2. From r²SCAN, shallow filled d levels left gaps too narrow, by 1.4 eV in CuCl and 0.5 in ZnO, probably partly because our basis is incomplete. The DFT code calculates the quasiparticle levels. Our own scripts extrapolate them in plane waves and k-points, interpolate the corrections onto the crystal's denser bands, and for heavy atoms may estimate spin–orbit coupling from its effect in r²SCAN."}, "notes": ["G₀W₀ from HSE06, by the DFT code, on the structure that r²SCAN+rVV10 relaxed in the DFT code, with the screening's full dependence on frequency and without spin–orbit coupling or phonons."], "values": {"band_gap_by_G₀W₀_from_HSE06_in_eV": 2.29, "least_direct_gap_by_G₀W₀_from_HSE06_in_eV": 2.34, "excess_of_the_least_direct_gap_over_the_band_gap_by_G₀W₀_from_HSE06_in_eV": 0.05}, "structure": {"cell": {"a": 8.835, "b": 4.141, "c": 10.497}, "sites": [["Sb", "4c", 0.1154, 0.25, 0.1293], ["Se", "4c", 0.3357, 0.25, 0.4537], ["I", "4c", 0.015, 0.25, 0.6741]], "relaxed_in": "r²SCAN+rVV10", "starting_structure": "a measured one from the Crystallography Open Database"}, "notes_on_the_results": {"notes": ["Band gap by G₀W₀: 2.29 eV, indirect, from a point near k = (0, 0, 0.43) to the zone-boundary point k = (0.5, 0, 0.5). The least direct gap is 2.34 eV, at a point near k = (0.27, 0, 0.36). Other k-points, in another valley or along a flat band, lie so near an edge in energy that whether the gap is direct is too close to tell. Taken at face value, the valence band is 0.02 eV lower at a point near k = (0, 0.2, 0) than at a point near k = (0, 0, 0.43). Here k is in the reciprocal axes of the conventional cell.", "In HSE06, G₀W₀'s two edge states lie 2.00 eV apart. With bare exact exchange in place of HSE06's exchange and correlation they would lie 6.8 eV apart, so screening takes back 4.6 eV. The quasiparticles' weights Z are 0.77 at the top and 0.80 at the bottom.", "Convergence: 20 k-points, with the screening and the empty bands cut off at 100 eV, give an unconverged 2.22 eV. Extrapolating the mesh, from 8 and 20 points, changes that by −0.01 eV. Extrapolating the basis, by runs with harder PAW files and cutoffs of up to 260 eV on a coarser mesh, from r²SCAN, and by a remainder that is fitted to higher cutoffs in small cells, changes it by +0.08 eV. The numerical error is about ±0.06 eV, mostly from the basis.", "Spin–orbit coupling narrows r²SCAN's gap by 0.16 eV."], "on_the_method": {"caveats": ["The numerical error is about ±0.06 eV, mostly from the basis."], "uncertainty_of_the_calculation": {"band gap": "0.06 eV"}}}, "run_times": {"this_calculation": ["G₀W₀@HSE06 quasiparticle energies with their ground state, 2 runs (12 atoms, 968 bands, 100 eV screening cutoff): 9.3 min (8 k-points) and 24 min (20 k-points) on 16 vCPUs (AMD EPYC).", "G₀W₀@r²SCAN quasiparticle energies with their ground state, 2 runs (12 atoms, 2 k-points): 2.8 min (968 bands, 100 eV screening cutoff) and 4.8 min (1,046 bands, 105 eV screening cutoff) on 4 vCPUs (Intel Xeon).", "G₀W₀@r²SCAN quasiparticle energies with their ground state, 2 runs (12 atoms, 2 k-points): 2.6 min (1,956 bands, 165 eV screening cutoff) and 14 min (3,764 bands, 260 eV screening cutoff) on 16 vCPUs.", "r²SCAN+rVV10 single point with band energies (12 atoms, 36 k-points, bands at 9 k-points): 35 s on 4 vCPUs (Intel Xeon).", "r²SCAN single point, 2 runs (12 atoms): 20 s (36 k-points) and 44 s (108 k-points) on 4 vCPUs (Intel Xeon).", "r²SCAN single point with band energies, 2 runs (12 atoms, 36 k-points): 9 s (bands at 68 k-points) and 11 s (bands at 49 k-points) on 16 vCPUs.", "r²SCAN single point with band energies, 3 runs (12 atoms, 36 k-points): from 18 s (bands at 5 k-points) to 37 s (bands at 31 k-points) on 4 vCPUs (Intel Xeon), summing to 87 s.", "r²SCAN+SOC single point with band energies (12 atoms, 36 k-points, with a search for the band edges over many further k-points): 10 min on 16 vCPUs (AMD EPYC).", "Together these used 17 vCPU-hours."]}}